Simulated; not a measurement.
{"formula": "Ce2Sn5", "space_group": "Cmmm", "property": "relaxed structure and formation energy", "method": {"name": "r²SCAN", "program": "dft", "known_error": "On alloys and other crystals with few anions or none in our tests, it missed measured formation enthalpies by 0.05 eV per atom and volumes by 1.5% on average."}, "notes": ["A learned potential took the relaxation's first steps, and DFT finished it. No distortion of lower symmetry was looked for, except any that an order of spins or orbitals brings, so the crystal may be unstable against one.", "The values with spin–orbit coupling rest on a further run, with no atom moved and the spins started along c. All the others leave it out.", "The hull is built from a list of measured and predicted phases of these elements, in the same method. Most of those were relaxed by a learned potential and then loosely by DFT, which in a few left the potential's cell as it was.", "The states at the Fermi level are averaged over about 0.1 eV.", "A label such as Ce1 counts that element's sites, in the structure's order.", "The formation energy is relative to fcc Ce and grey Sn.", "r²SCAN leaves the 4f electron of trivalent Ce at the Fermi level, which can make an insulator a metal. A partly filled 4f shell has several states in r²SCAN, and a calculation can end in one that is up to 0.1 eV per atom above the lowest. r²SCAN puts grey tin, the reference for Sn, about 0.1 eV per atom too far below white tin, the metal (against the real difference in Mehl et al., arXiv:2010.07168). So a metal's formation energy can be about 0.1 eV too high for each Sn atom, as our fit to measured intermetallics also finds, with a wide scatter. That changes its energy above the hull only where elemental Sn is a competing phase.", "r²SCAN can give a metal moments that are too large, or that the real one lacks, and can choose the wrong order.", "The moment on Ce is the spin alone, without the orbital moment, which opposes the spin and is usually larger."], "caution": "Some of these results are doubtful; see the notes after them.", "values": {"formation_energy_eV_per_atom": -0.605, "energy_above_hull_meV_per_atom": 0, "cohesive_energy_eV_per_atom": 4.07, "band_gap_eV": 0.0, "states_at_fermi_level_per_eV_per_atom": 0.59, "unenhanced_sommerfeld_coefficient_mJ_per_K2_per_mol_of_atoms": 1.4, "density_g_per_cm3": 7.6, "volume_Å3_per_atom": 27.29, "magnetic_order": "antiferromagnetic", "kind_of_order_is_decided_in_this_method": false, "net_moment_μB_per_formula_unit": 0.0, "formation_energy_with_spin_orbit_eV_per_atom": -0.603, "band_gap_with_spin_orbit_eV": 0.0, "states_at_fermi_level_with_spin_orbit_per_eV_per_atom": 0.59, "dimensions_of_bonding": 3, "is_polar": false, "nearest_neighbours_Å": {"Sn–Sn": 3.02, "Ce–Sn": 3.27}, "neighbours": {"Ce1": "10 Sn at 3.27 to 3.58 Å", "Ce2": "12 Sn at 3.28 to 3.40 Å [cuboctahedron]", "Sn1, Sn2 and Sn4": "8 Sn at 3.27 to 3.45 Å and 4 Ce at 3.28 to 3.37 Å", "Sn3": "4 Ce (2 at 3.27 and 2 at 3.34 Å) and 6 Sn (4 at 3.28 and 2 at 3.29 Å)", "Sn5": "2 Sn at 3.02 Å (99° apart) and 6 Ce (4 at 3.36 and 2 at 3.58 Å)", "Sn6": "6 Sn (2 at 3.27 and 4 at 3.28 Å) and 4 Ce (2 at 3.29 and 2 at 3.40 Å)"}, "lowest_mixture_of_other_formulas": [{"formula": "Ce3Sn7", "space_group": "Cmmm", "share_of_atoms": 0.714, "formation_energy_eV_per_atom": -0.627, "structure_is_from": "the Materials Project"}, {"formula": "CeSn3", "space_group": "Pm-3m", "share_of_atoms": 0.286, "formation_energy_eV_per_atom": -0.536, "structure_is_from": "the Materials Project"}], "energy_above_that_mixture_meV_per_atom": -4}, "measured": ["Measured: Sommerfeld coefficient 16 mJ/(K²·mol of atoms) (single crystal, per Ce atom, from above the ordering temperature).", "Measured: Sommerfeld coefficient 10.9 mJ/(K²·mol of atoms) (Ce2Sn5 type, high-temperature value, above magnetic transition, zero field).", "Measured: band gap 0 eV (a metal, no gap)."], "structure": {"cell": {"a": 4.575, "b": 35.619, "c": 4.689}, "sites": [["Ce", "4i", 0, 0.2983, 0], ["Ce", "4i", 0, 0.4322, 0], ["Sn", "2a", 0, 0, 0], ["Sn", "2c", 0.5, 0, 0.5], ["Sn", "4i", 0, 0.1361, 0], ["Sn", "4j", 0, 0.0712, 0.5], ["Sn", "4j", 0, 0.2224, 0.5], ["Sn", "4j", 0, 0.363, 0.5]], "relaxed_in": "r²SCAN", "before_relaxation": {"source": "a calculated one from the Materials Project", "space_group": "Cmmm", "cell": {"a": 4.593, "b": 35.518, "c": 4.688}, "sites": [["Ce", "4i", 0, 0.2981, 0], ["Ce", "4i", 0, 0.4322, 0], ["Sn", "2a", 0, 0, 0], ["Sn", "2c", 0.5, 0, 0.5], ["Sn", "4i", 0, 0.1361, 0], ["Sn", "4j", 0, 0.0709, 0.5], ["Sn", "4j", 0, 0.222, 0.5], ["Sn", "4j", 0, 0.363, 0.5]]}}, "notes_on_the_results": {"notes": ["Learned potentials relaxed some other structures of this formula and put them higher, and DFT didn't calculate them, so one may still be lower. The nearest is in space group Pmmn, and is estimated to lie about 35 meV per atom higher.", "The relaxed crystal is itself among the listed phases, one from the Materials Project, and the Materials Project or the COD lists a sample in its space group.", "The magnetic order is undecided, since the lowest states are too close to rank with confidence."]}, "run_times": {"relaxation_and_ground_state": ["r²SCAN single point, 2 runs (14 atoms): 1.9 min (30 k-points, spin-polarised) and 2.0 min (140 k-points, light settings) on 4 vCPUs (AMD EPYC).", "r²SCAN single point, 37 runs (spin-polarised): from 73 s (14 atoms, 140 k-points, light settings) to 18 min (56 atoms, 60 k-points, light settings) on 16 vCPUs (AMD EPYC), summing to 2.7 h.", "r²SCAN relaxation, 8 runs (spin-polarised): from 3.0 min (14 atoms, 120 k-points, 4 steps) to 30 min (28 atoms, 240 k-points, 6 steps) on 16 vCPUs (AMD EPYC), summing to 1.7 h.", "r²SCAN single point with band energies (28 atoms, 240 k-points, bands at 106 k-points, spin-polarised): 29 min on 16 vCPUs (Intel Xeon).", "r²SCAN single point with density of states (28 atoms, 30 k-points, 240-point k-mesh for the density of states, spin-polarised): 9.3 min on 16 vCPUs (AMD EPYC).", "r²SCAN+SOC single point with density of states, with its SCF unconverged (28 atoms, 30 k-points, 240-point k-mesh for the density of states): 84 min on 16 vCPUs (AMD EPYC).", "r²SCAN+SOC single point with density of states (28 atoms, 30 k-points, 240-point k-mesh for the density of states): 99 min on 32 vCPUs (AMD EPYC).", "Together these used 157 vCPU-hours."]}}